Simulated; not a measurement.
{"formula": "RbPdF5", "space_group": "Imma", "property": "elastic stiffness", "method": {"name": "r²SCAN, from the stresses under small strains with the atoms relaxed, at 0 K", "program": "dft", "known_error": "In our tests of r²SCAN on semiconductors and insulators without moments, the bulk modulus was typically 6% from the measured one (167 crystals), and the shear modulus 4%, mostly too high (57). The strained cells have tetrahedra with Blöchl's correction."}, "caution": "Some of these results are doubtful; see the notes after them.", "values": {"bulk_modulus_GPa": null, "shear_modulus_GPa": null, "young_modulus_GPa": null, "poisson_ratio": null, "elastically_stable": null, "elastic_constants_GPa": null, "density_g_per_cm3": 3.94}, "structure": {"cell": {"a": 7.429, "b": 8.129, "c": 8.008}, "sites": [["Rb", "4e", 0, 0.25, 0.7216], ["Pd", "4c", 0.25, 0.25, 0.25], ["F", "4e", 0, 0.25, 0.3287], ["F", "8g", 0.25, 0.0158, 0.25], ["F", "8i", 0.1979, 0.25, 0.0174]], "relaxed_in": "r²SCAN", "starting_structure": "a calculated one from the Alexandria database"}, "ground_state": {"method": "r²SCAN", "program": "dft", "energy_above_hull_meV_per_atom": 68, "magnetic_order": "none"}, "notes_on_the_results": {"notes": ["A strain of about 1% moves atoms by up to 0.44 Å, too far for the stresses to be taken as linear in it, so there are no reliable elastic constants. The crystal is very soft along that motion, or unstable. Atoms of the site F1, counting that element's sites in the structure's order, move furthest, one of them roughly along b, under the strain ε₁ = −1%, ε₄ = −1.5% (x along a and y in the plane of a and b).", "A linear fit to the stresses all the same gives, in GPa, C₁₁ = 85.3, C₁₂ = 8.2, C₁₃ = 9.5, C₂₂ = 52.4, C₂₃ = 12.1, C₃₃ = 51.3, C₄₄ = 1.0, C₅₅ = 14.9, C₆₆ = 15.3 (atoms relaxed under strains of about 1%, x along a and y in the plane of a and b). Hill's mean of those gives a bulk modulus of 27.1 GPa and a shear modulus of 10.6 GPa. These numbers may be far off, and don't count as results.", "The remaining notes are on the crystal's structure and ground state.", "The crystal lies 68 meV per atom above another structure of this formula, one built by analogy in space group P2_12_12_1.", "In r²SCAN, a gap as narrow as this crystal's is often half the real one, or less."]}, "run_times": {"this_property": ["r²SCAN relaxation in a fixed cell for the elastic constants, 6 runs (14 atoms, 10×10×10 k-mesh): from 19 s (4 steps) to 36 s (7 steps) on 16 vCPUs, summing to 2.8 min."]}}